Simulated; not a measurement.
{"formula": "Y4CuSn8", "space_group": "Pmm2", "property": "Mössbauer parameters", "of": {"nucleus": "119Sn"}, "method": {"name": "r²SCAN", "program": "dft", "known_error": "In our tests its isomer shifts missed 27 measured ones by 0.12 mm/s on average, and its splittings were typically a quarter off, and too large for tin(II)."}, "notes": ["The parameters are for atoms at rest. Velocities are for the γ ray of 23.87 keV. The splitting has the sign of eQVzz, for the excited level's tabulated quadrupole moment Q of −132 mb (Stone, IAEA, INDC(NDS)-0833, 2021). A site's number counts its element's sites in the structure's order.", "The isomer shift is against CaSnO₃ or SnO₂, from the density at the nucleus by a straight line that is fitted to the measured shifts of 27 sites. How well it ranks similar crystals hasn't been tested.", "Spin–orbit coupling is left out, which can move the gradients at and beside Sn. In our tests it moved some heavy elements' by next to nothing, and Bi's in Bi₂Se₃ by over half.", "Where the asymmetry is near 1, the signs and Vzz's axis say little."], "structure": {"cell": {"a": 4.326, "b": 4.385, "c": 17.347}, "sites": [["Y", "1a", 0, 0, 0], ["Y", "1b", 0, 0.5, 0.4866], ["Y", "1c", 0.5, 0, 0.1993], ["Y", "1d", 0.5, 0.5, 0.7007], ["Cu", "1a", 0, 0, 0.773], ["Sn", "1a", 0, 0, 0.3454], ["Sn", "1a", 0, 0, 0.6306], ["Sn", "1b", 0, 0.5, 0.1608], ["Sn", "1b", 0, 0.5, 0.8569], ["Sn", "1c", 0.5, 0, 0.5201], ["Sn", "1c", 0.5, 0, 0.859], ["Sn", "1d", 0.5, 0.5, 0.0466], ["Sn", "1d", 0.5, 0.5, 0.3394]], "relaxed_in": "r²SCAN", "starting_structure": "a guess, made by putting other elements into another crystal's structure, and relaxing or resizing it with learned potentials"}, "values": {"sites": {"Sn1": {"isomer_shift_mm_per_s": 2.17, "quadrupole_splitting_mm_per_s": 1.25, "Vzz_1e21_V_per_m2": -15.1, "asymmetry": 0.02, "Vzz_axis": "along c"}, "Sn2": {"isomer_shift_mm_per_s": 1.77, "quadrupole_splitting_mm_per_s": 0.59, "Vzz_1e21_V_per_m2": -6.87, "asymmetry": 0.52, "Vzz_axis": "along b"}, "Sn3": {"isomer_shift_mm_per_s": 2.17, "quadrupole_splitting_mm_per_s": -1.71, "Vzz_1e21_V_per_m2": 18.9, "asymmetry": 0.76, "Vzz_axis": "along c"}, "Sn4": {"isomer_shift_mm_per_s": 2.03, "quadrupole_splitting_mm_per_s": 1.63, "Vzz_1e21_V_per_m2": -18.9, "asymmetry": 0.51, "Vzz_axis": "along c"}, "Sn5": {"isomer_shift_mm_per_s": 2.24, "quadrupole_splitting_mm_per_s": 1.91, "Vzz_1e21_V_per_m2": 20.1, "asymmetry": 0.98}, "Sn6": {"isomer_shift_mm_per_s": 2.04, "quadrupole_splitting_mm_per_s": 1.75, "Vzz_1e21_V_per_m2": -19.2, "asymmetry": 0.78, "Vzz_axis": "along c"}, "Sn7": {"isomer_shift_mm_per_s": 2.13, "quadrupole_splitting_mm_per_s": -1.49, "Vzz_1e21_V_per_m2": 16.1, "asymmetry": 0.86, "Vzz_axis": "along c"}, "Sn8": {"isomer_shift_mm_per_s": 2.17, "quadrupole_splitting_mm_per_s": 1.33, "Vzz_1e21_V_per_m2": -16.0, "asymmetry": 0.09, "Vzz_axis": "along c"}}, "mean_isomer_shift_mm_per_s": 2.09}, "ground_state": {"method": "r²SCAN", "program": "dft", "energy_above_hull_meV_per_atom": 24, "magnetic_order": "none"}, "notes_on_the_results": {"notes": ["At Sn1, a coarser mesh of k-points changes the quadrupole splitting by 0.07 mm/s.", "At Sn5 the asymmetry is so near 1 that the quadrupole splitting and Vzz have no sign.", "By Löwdin's projections, Sn4's valence shell holds 1.44 s and 2.89 p electrons, of which the p orbital along the axis of Vzz holds 1.16 electrons, and the two across it 0.86 each on average; Sn5's valence shell holds 1.43 s and 2.75 p electrons, of which the p orbital along the axis of Vzz holds 0.77 electrons, and the two across it 0.99 each on average; Sn6's valence shell holds 1.44 s and 2.88 p electrons, of which the p orbital along the axis of Vzz holds 1.16 electrons, and the two across it 0.86 each on average. These counts move charge from anions to cations, so they compare only between sites with like neighbours, and to about 0.03 electron. In our tests such counts followed large changes of a gradient, but not always those of about 10%. In a few test crystals an s electron was worth about +3.6 mm/s of shift, and a p electron −0.4."]}, "run_times": {"this_property": ["r²SCAN single point with electric field gradients, 2 runs (13 atoms): 22 s (256 k-points) and 36 s (576 k-points) on 16 vCPUs (AMD EPYC).", "r²SCAN single point (13 atoms, 256 k-points): 25 s on 16 vCPUs (AMD EPYC).", "Together these used 22 vCPU-minutes."]}}